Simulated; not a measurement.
{"formula": "InO", "space_group": "I4/mmm", "property": "self-trapping of a carrier as a small polaron", "of": {"carrier": "electron"}, "method": {"name": "r²SCAN supercell at one k-point, searched from several distortions in PBEsol, with the carrier's self-interaction avoided by taking its energy from an orbital of the distorted, neutral cell and its forces from a run with a twentieth of it", "program": "VASP 6.6.1, with our DFT code for the permittivities", "known_error": "In 34 cases in oxides and halides, of which only three were free holes, it agreed with measurement on whether a carrier traps itself."}, "notes": ["A starting distortion around a single atom was calculated for In, and for no other element.", "The remaining notes are on the crystal's structure and ground state.", "The gap of an oxide of Zn, Cd, In or tetravalent Sn in r²SCAN is often half the real one."], "structure": {"cell": {"a": 3.914, "c": 9.507}, "sites": [["In", "4e", 0, 0, 0.1458], ["O", "4d", 0, 0.5, 0.25]], "relaxed_in": "r²SCAN", "starting_structure": "a calculated one from the Alexandria database"}, "values": {"trapping_energy_eV": 0.0}, "ground_state": {"method": "r²SCAN", "program": "our DFT code", "energy_above_hull_meV_per_atom": 0, "magnetic_order": "none"}, "notes_on_the_results": {"notes": ["The supercell has 48 atoms, and its images lie 9.6 Å apart. In that cell, at one mean-value k-point, away from Γ, VASP relaxed four starting distortions with PBEsol, in which none bound the electron, and then the likeliest of them with r²SCAN. In r²SCAN, at that k-point, the undistorted cell's lowest empty orbital is 63% on In and 37% on O, counting only what lies within spheres about the atoms, which would miss much of it if it is s-like.", "No self-trapped electron was found. From the likeliest starting structure it spread too far to count as localised in both functionals, even when the forces that it exerts on the atoms were artificially increased. So the trapping energy is given as 0. A large polaron, wider than the cell, isn't ruled out."]}, "run_times": {"this_property": ["Our DFT code, r²SCAN single point (4 atoms, 128 k-points): 2 s on 4 vCPUs (AMD EPYC 9R45).", "Our DFT code, r²SCAN DFPT Γ-point phonons, permittivity and Born charges with their ground state (4 atoms, 288 k-points, further k-points of its own for the field's response): 31 s on 4 vCPUs (Intel Xeon 6975P-C)."]}}